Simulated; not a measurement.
{"material": "amorphous Be₀.₈Si₀.₂O₁.₂ on monolayer WS₂", "family": "amorphous insulators on monolayer channels", "design": {"channel": "WS2", "host": "Be", "guest": "Si", "share": 0.2, "nitrogen": 0}, "what": "one periodic stack of amorphous Be₀.₈Si₀.₂O₁.₂ and monolayer WS₂, with two interfaces", "formula": "Be56W12H8O88S24Si14", "method": "A stack is periodic, with one perfect trigonal prismatic sheet of 12 formula units between the two faces of a film of the insulator. The film was melted and quenched alone by the learned potential PET-MAD, with every mass set to 25 u, and four hydrogens on each face, which extra anions balance (two H₂O in an oxide). Restraints kept it within 21 Å, the anions apart, and each hydrogen on an anion near its face. That potential, with D3's dispersion, laid the sheet on the film and set the stack's height. Then r²SCAN+rVV10 relaxed its atoms for up to about eight steps at Γ, and r²SCAN at one other k-point lined up the sheet and the film's middle by the potentials at their atoms. The insulator's edges are medians over 6 cells of the glass alone, which PET-MAD quenched and r²SCAN relaxed. They are from PBE0 with 1/ε∞ of exact exchange, in one snapshot of PET-MAD's zero-point and 300 K vibrations. The sheet is cut from the 2H crystal, as r²SCAN+rVV10 relaxes that. Its edges are the free sheet's in HSE06, each moved as spin–orbit coupling moves r²SCAN's. The code is our DFT code, but for the crystal, the spin–orbit shifts and the glass's ε∞, which are VASP's.", "check_against_measurements": {"summary": "This method failed its check, against 20 barriers for holes by photoemission on MoS₂ and WS₂ of one or more layers. A change of insulator was 1.31 eV off (root mean square), where 0.5 was allowed and predicting no change gives 1.28. The values were 1.0 eV off, and the worst, one each of TiO₂ and ZnO, 2.5 eV. Three changes of channel on silica were 0.95 eV off, against 0.57. Six conduction edges by internal photoemission were from 0.4 eV too low to 1.4 eV too high. These figures are from before hydrogen was tethered to the anions in the melt. The channel's gap, which the barrier for electrons subtracts, is unchecked, as are the density, the permittivity and the bonds.", "properties": {}}, "caveats": ["The barriers rest on the dipoles of the film's faces, which the potential and the assumed amount of hydrogen set, and the standard errors leave that out. The potential feels no long-range field, and nothing keeps a film unpolarised. So a stack's barriers are for the film's middle, between faces whose own can differ by 2 eV. An insulator that is grown on a sheet may meet it quite differently, and its screening of the sheet's gap isn't included.", "A stack has a gap if r²SCAN gives it over 0.3 eV at its one k-point. The others are averaged in, and the mean is unsound if they are the majority.", "By our own rule, a cell is partly crystallised if its cations' strongest Bragg peak is over half a perfect crystal's. Glassy ones have 0.15 to 0.4 of it, and some lie between.", "The hybrid's gaps of these glasses can miss those of real films by about 2 eV either way. Silica's is 9.9 eV against a measured 8.9 (Afanas'ev and Stesmans, 2000).", "The quick quench leaves defects in some films, such as molecules of water, or silicon with under four anions."], "this_stack": {"electron_barrier_ev": 2.928, "hole_barrier_ev": 3.337, "r2scan_gap_at_one_k_point_ev": 2.453}, "mean_of_all_stacks": {"electron_barrier_ev": 2.983, "hole_barrier_ev": 3.281, "percent_with_a_gap": 100.0}, "partly_crystallised": false, "strongest_bragg_peak_of_the_cations": 0.163, "closest_pair_across_without_hydrogen": {"atoms": "S–Be", "angstrom": 2.49}, "hydrogens_on_no_anion": 0, "oxygens_with_two_or_more_hydrogens": 2, "silicons_with_under_four_anions": 0, "quench_ps": 15.6, "structure_from_learned_potential": {"lattice_angstrom": [[10.97, 0.0, 0.0], [-5.485, 9.5, 0.0], [0.0, 0.0, 25.259]], "sites_fractional": [["W", 0.1788, 0.6795, 0.0675], ["S", 0.8456, 0.3463, 0.0053], ["S", 0.845, 0.3452, 0.1289], ["W", 0.3445, 0.0116, 0.0667], ["S", 0.0121, 0.6786, 0.0053], ["S", 0.0118, 0.6798, 0.1292], ["W", 0.1783, 0.1793, 0.0661], ["S", 0.8451, 0.8455, 0.005], ["S", 0.8455, 0.8464, 0.1289], ["W", 0.3456, 0.513, 0.0665], ["S", 0.0119, 0.1801, 0.0048], ["S", 0.0131, 0.1798, 0.1286], ["W", 0.5118, 0.846, 0.0672], ["S", 0.1781, 0.5131, 0.0055], ["S", 0.1793, 0.512, 0.1289], ["W", 0.5134, 0.3465, 0.0664], ["S", 0.1784, 0.0121, 0.0046], ["S", 0.1782, 0.0138, 0.1281], ["W", 0.6794, 0.6792, 0.0671], ["S", 0.3471, 0.346, 0.0052], ["S", 0.3458, 0.3468, 0.1271], ["W", 0.8454, 0.0126, 0.0669], ["S", 0.5135, 0.6799, 0.0056], ["S", 0.5117, 0.6787, 0.1288], ["W", 0.6785, 0.1787, 0.0667], ["S", 0.345, 0.8449, 0.0051], ["S", 0.3457, 0.8472, 0.1293], ["W", 0.8451, 0.5124, 0.0673], ["S", 0.512, 0.1784, 0.0047], ["S", 0.5106, 0.1789, 0.1278], ["W", 0.0115, 0.8456, 0.0669], ["S", 0.6798, 0.5133, 0.0049], ["S", 0.6782, 0.5124, 0.129], ["W", 0.0122, 0.3458, 0.067], ["S", 0.6785, 0.0122, 0.0049], ["S", 0.6788, 0.0131, 0.1289], ["Si", 0.0469, 0.2166, 0.605], ["O", 0.2244, 0.1619, 0.4693], ["Be", 0.1986, 0.472, 0.439], ["O", 0.1283, 0.3605, 0.5717], ["Be", 0.6432, 0.3962, 0.799], ["O", 0.627, 0.1852, 0.2407], ["Be", 0.3904, 0.6847, 0.7284], ["O", 0.431, 0.9843, 0.2948], ["O", 0.2365, 0.6648, 0.7276], ["Be", 0.2307, 0.0992, 0.6146], ["O", 0.8677, 0.1601, 0.2586], ["Be", 0.1391, 0.5106, 0.6982], ["O", 0.7169, 0.3155, 0.6788], ["Be", 0.6335, 0.7227, 0.4275], ["Be", 0.6815, 0.3753, 0.6244], ["O", 0.1121, 0.3402, 0.2983], ["Be", 0.7773, 0.3843, 0.8594], ["O", 0.0815, 0.5395, 0.2626], ["O", 0.5059, 0.6347, 0.3866], ["O", 0.3094, 0.6069, 0.5385], ["O", 0.1742, 0.1994, 0.6322], ["Be", 0.9431, 0.2322, 0.4519], ["Be", 0.3986, 0.6566, 0.4899], ["O", 0.8762, 0.1298, 0.7341], ["Be", 0.9776, 0.273, 0.7078], ["O", 0.6183, 0.2311, 0.5861], ["Be", 0.2845, 0.927, 0.2728], ["O", 0.9486, 0.0872, 0.3516], ["O", 0.4779, 0.2573, 0.307], ["Be", 0.5971, 0.1619, 0.6749], ["O", 0.9431, 0.0927, 0.4683], ["O", 0.5554, 0.6977, 0.4845], ["O", 0.0742, 0.9457, 0.508], ["O", 0.6114, 0.2426, 0.3991], ["Be", 0.8419, 0.7951, 0.3901], ["O", 0.9886, 0.2264, 0.8561], ["O", 0.6343, 0.0469, 0.6668], ["O", 0.6375, 0.6175, 0.579], ["O", 0.3968, 0.6592, 0.8891], ["Be", 0.6723, 0.7906, 0.6954], ["O", 0.7627, 0.8716, 0.4063], ["Be", 0.9146, 0.5985, 0.6514], ["Be", 0.4504, 0.2782, 0.6842], ["O", 0.8502, 0.7094, 0.8086], ["Si", 0.6897, 0.2092, 0.5312], ["O", 0.2737, 0.6072, 0.3351], ["Be", 0.9597, 0.0619, 0.7566], ["O", 0.5419, 0.1729, 0.498], ["Be", 0.5189, 0.9697, 0.3356], ["Be", 0.9426, 0.437, 0.4782], ["O", 0.7775, 0.9174, 0.657], ["O", 0.1625, 0.3687, 0.713], ["Be", 0.5505, 0.6881, 0.8811], ["Be", 0.7963, 0.64, 0.579], ["O", 0.5181, 0.8505, 0.5899], ["O", 0.6353, 0.3786, 0.8599], ["O", 0.647, 0.4349, 0.4838], ["O", 0.6857, 0.7681, 0.7585], ["O", 0.3047, 0.6385, 0.4389], ["Si", 0.2979, 0.4004, 0.7524], ["O", 0.9756, 0.4182, 0.7144], ["Be", 0.3723, 0.5101, 0.9057], ["O", 0.8619, 0.372, 0.3559], ["O", 0.6753, 0.1041, 0.3303], ["Be", 0.5084, 0.2716, 0.3654], ["O", 0.0428, 0.3917, 0.4539], ["Be", 0.9269, 0.7094, 0.7471], ["O", 0.9583, 0.0761, 0.5707], ["O", 0.9748, 0.8318, 0.7087], ["O", 0.0656, 0.7114, 0.6415], ["O", 0.4489, 0.1385, 0.6844], ["O", 0.2707, 0.3966, 0.4159], ["O", 0.5123, 0.7871, 0.6939], ["Be", 0.1875, 0.2165, 0.6944], ["Be", 0.9658, 0.824, 0.5394], ["Si", 0.786, 0.5719, 0.4665], ["Be", 0.2279, 0.0691, 0.5144], ["O", 0.0455, 0.6903, 0.7834], ["Si", 0.393, 0.6928, 0.3822], ["O", 0.4098, 0.5672, 0.7525], ["O", 0.4518, 0.3297, 0.4094], ["O", 0.2311, 0.3771, 0.9103], ["O", 0.8379, 0.337, 0.5167], ["Si", 0.7404, 0.224, 0.3764], ["O", 0.7169, 0.0754, 0.5321], ["Be", 0.7285, 0.1507, 0.2714], ["O", 0.8026, 0.1571, 0.4192], ["Be", 0.9408, 0.6501, 0.8296], ["Be", 0.0548, 0.7714, 0.3359], ["O", 0.3805, 0.4339, 0.3228], ["O", 0.52, 0.5343, 0.8947], ["Be", 0.065, 0.0638, 0.4765], ["Be", 0.3167, 0.9814, 0.6843], ["Si", 0.7857, 0.8191, 0.8118], ["Be", 0.4658, 0.1311, 0.2688], ["O", 0.8049, 0.5222, 0.6087], ["O", 0.3485, 0.8714, 0.6528], ["Be", 0.253, 0.4548, 0.3213], ["Be", 0.565, 0.2974, 0.4526], ["O", 0.2394, 0.3395, 0.8098], ["Be", 0.6396, 0.7184, 0.5347], ["O", 0.6917, 0.797, 0.8628], ["O", 0.1582, 0.7949, 0.2906], ["O", 0.9725, 0.8497, 0.3522], ["O", 0.7782, 0.2455, 0.8789], ["O", 0.2436, 0.9177, 0.7413], ["O", 0.3055, 0.2844, 0.238], ["Si", 0.2581, 0.5143, 0.5901], ["O", 0.1855, 0.9835, 0.6551], ["O", 0.0654, 0.0761, 0.2747], ["Be", 0.1175, 0.9651, 0.7199], ["Be", 0.1511, 0.6523, 0.3133], ["Si", 0.5406, 0.5325, 0.6303], ["O", 0.3063, 0.7822, 0.8196], ["Be", 0.84, 0.032, 0.4042], ["Be", 0.847, 0.9115, 0.6034], ["Si", 0.2118, 0.7714, 0.7701], ["Be", 0.2837, 0.6563, 0.8531], ["O", 0.8555, 0.5694, 0.7102], ["O", 0.6125, 0.6211, 0.6832], ["O", 0.7578, 0.3643, 0.7812], ["O", 0.3008, 0.055, 0.242], ["Be", 0.4218, 0.4639, 0.3831], ["O", 0.5356, 0.3813, 0.6379], ["Be", 0.0335, 0.8365, 0.65], ["O", 0.3825, 0.4989, 0.619], ["Be", 0.8024, 0.0663, 0.6779], ["O", 0.7489, 0.8755, 0.5464], ["Si", 0.9949, 0.1774, 0.2942], ["O", 0.9051, 0.533, 0.4451], ["O", 0.9216, 0.8153, 0.5991], ["Si", 0.5062, 0.8905, 0.6494], ["Be", 0.5686, 0.4716, 0.8536], ["O", 0.5731, 0.4829, 0.7878], ["O", 0.8532, 0.6782, 0.5175], ["Be", 0.2073, 0.7219, 0.6457], ["O", 0.0466, 0.6402, 0.3593], ["Be", 0.5794, 0.6002, 0.7492], ["Be", 0.9369, 0.5114, 0.385], ["O", 0.1972, 0.5724, 0.6373], ["Si", 0.8278, 0.414, 0.7241], ["Be", 0.0003, 0.9872, 0.3276], ["O", 0.9123, 0.9786, 0.8082], ["O", 0.1438, 0.507, 0.8458], ["O", 0.4748, 0.858, 0.3769], ["Be", 0.3063, 0.2871, 0.4346], ["O", 0.9191, 0.5292, 0.8669], ["Be", 0.4016, 0.3344, 0.2891], ["O", 0.3505, 0.3103, 0.7169], ["O", 0.9371, 0.2156, 0.6471], ["O", 0.3205, 0.119, 0.5639], ["O", 0.1027, 0.0969, 0.7323], ["Be", 0.642, 0.9285, 0.5567], ["Si", 0.1485, 0.3636, 0.8567], ["Be", 0.8497, 0.0373, 0.5234], ["Be", 0.4762, 0.1797, 0.5536], ["O", 0.7551, 0.6534, 0.4193], ["Be", 0.2115, 0.1212, 0.2455], ["H", 0.0019, 0.537, 0.2459], ["H", 0.6504, 0.2265, 0.2061], ["H", 0.2577, 0.3371, 0.2341], ["H", 0.0607, 0.443, 0.2723], ["H", 0.6927, 0.159, 0.8716], ["H", 0.8621, 0.2326, 0.8693], ["H", 0.0034, 0.5181, 0.8613], ["H", 0.965, 0.1311, 0.8431]]}, "structure_after_r2scan": {"lattice_angstrom": [[10.97, 0.0, 0.0], [-5.485, 9.5, 0.0], [0.0, 0.0, 25.259]], "sites_fractional": [["W", 0.2068, 0.7899, 0.0685], ["S", 0.8732, 0.4561, 0.007], ["S", 0.8736, 0.4563, 0.1312], ["W", 0.3731, 0.1229, 0.0689], ["S", 0.0396, 0.7889, 0.0062], ["S", 0.0407, 0.7905, 0.1308], ["W", 0.2061, 0.2902, 0.0686], ["S", 0.8728, 0.9561, 0.0061], ["S", 0.8742, 0.9568, 0.1308], ["W", 0.374, 0.6253, 0.0691], ["S", 0.0401, 0.2903, 0.0065], ["S", 0.0404, 0.2898, 0.1312], ["W", 0.5401, 0.9563, 0.0685], ["S", 0.2068, 0.6227, 0.0064], ["S", 0.2068, 0.6242, 0.131], ["W", 0.5418, 0.4576, 0.0695], ["S", 0.2069, 0.124, 0.0063], ["S", 0.2041, 0.1214, 0.1299], ["W", 0.7072, 0.79, 0.0689], ["S", 0.3756, 0.459, 0.0086], ["S", 0.3735, 0.4582, 0.1309], ["W", 0.8744, 0.1234, 0.0686], ["S", 0.5408, 0.79, 0.0066], ["S", 0.5409, 0.7911, 0.1312], ["W", 0.7064, 0.2893, 0.0689], ["S", 0.3735, 0.9569, 0.0063], ["S", 0.3737, 0.956, 0.1306], ["W", 0.8737, 0.6235, 0.069], ["S", 0.54, 0.2905, 0.0069], ["S", 0.5394, 0.2892, 0.1311], ["W", 0.0393, 0.9557, 0.0681], ["S", 0.7074, 0.6233, 0.0068], ["S", 0.708, 0.6243, 0.1315], ["W", 0.0405, 0.4564, 0.069], ["S", 0.7068, 0.123, 0.0067], ["S", 0.7078, 0.1219, 0.1301], ["Si", 0.0401, 0.1882, 0.6074], ["O", 0.2183, 0.1455, 0.4715], ["Be", 0.1914, 0.4521, 0.4379], ["O", 0.1192, 0.3309, 0.5731], ["Be", 0.6474, 0.3711, 0.8019], ["O", 0.6114, 0.1674, 0.2397], ["Be", 0.3863, 0.6566, 0.7316], ["O", 0.4177, 0.9686, 0.2952], ["O", 0.233, 0.6355, 0.729], ["Be", 0.2261, 0.0724, 0.615], ["O", 0.8577, 0.1481, 0.2522], ["Be", 0.1354, 0.4841, 0.6985], ["O", 0.7166, 0.2873, 0.6749], ["Be", 0.6271, 0.7032, 0.4255], ["Be", 0.6783, 0.3484, 0.6222], ["O", 0.1015, 0.3207, 0.2956], ["Be", 0.7831, 0.3732, 0.8741], ["O", 0.0727, 0.5202, 0.2598], ["O", 0.4984, 0.6156, 0.3845], ["O", 0.3015, 0.5723, 0.5364], ["O", 0.169, 0.1718, 0.6333], ["Be", 0.9187, 0.21, 0.4573], ["Be", 0.3927, 0.6297, 0.4883], ["O", 0.8722, 0.1032, 0.7362], ["Be", 0.9729, 0.2468, 0.7096], ["O", 0.6168, 0.213, 0.5808], ["Be", 0.2732, 0.9104, 0.2706], ["O", 0.9288, 0.06, 0.3421], ["O", 0.4667, 0.2396, 0.3058], ["Be", 0.5944, 0.1344, 0.6771], ["O", 0.9374, 0.0841, 0.4766], ["O", 0.551, 0.674, 0.4834], ["O", 0.0645, 0.9287, 0.5096], ["O", 0.6002, 0.2153, 0.3962], ["Be", 0.8348, 0.7767, 0.386], ["O", 0.984, 0.1995, 0.8589], ["O", 0.629, 0.0184, 0.6667], ["O", 0.6303, 0.5882, 0.5788], ["O", 0.3932, 0.6311, 0.8924], ["Be", 0.6669, 0.7618, 0.6974], ["O", 0.7541, 0.8522, 0.4021], ["Be", 0.9106, 0.571, 0.6494], ["Be", 0.4493, 0.2527, 0.6858], ["O", 0.8474, 0.6816, 0.8097], ["Si", 0.676, 0.175, 0.5264], ["O", 0.2638, 0.5876, 0.3338], ["Be", 0.9559, 0.0355, 0.7586], ["O", 0.5293, 0.1457, 0.4945], ["Be", 0.509, 0.952, 0.3336], ["Be", 0.9357, 0.4147, 0.4738], ["O", 0.7718, 0.8889, 0.6595], ["O", 0.1591, 0.3422, 0.7139], ["Be", 0.5458, 0.6589, 0.8828], ["Be", 0.7902, 0.614, 0.5783], ["O", 0.5105, 0.8095, 0.5933], ["O", 0.644, 0.3631, 0.8635], ["O", 0.6451, 0.4114, 0.4808], ["O", 0.6823, 0.7373, 0.7597], ["O", 0.2998, 0.6207, 0.4377], ["Si", 0.2932, 0.3718, 0.7538], ["O", 0.9721, 0.3929, 0.7145], ["Be", 0.3697, 0.4816, 0.9107], ["O", 0.8512, 0.352, 0.3545], ["O", 0.6681, 0.0823, 0.3264], ["Be", 0.4984, 0.2493, 0.3639], ["O", 0.035, 0.3719, 0.4491], ["Be", 0.9226, 0.6796, 0.7464], ["O", 0.9456, 0.0451, 0.5753], ["O", 0.9719, 0.8034, 0.7089], ["O", 0.062, 0.6842, 0.6403], ["O", 0.447, 0.1122, 0.6861], ["O", 0.2696, 0.3801, 0.4179], ["O", 0.5077, 0.7617, 0.6979], ["Be", 0.1828, 0.1882, 0.6955], ["Be", 0.9562, 0.8033, 0.5394], ["Si", 0.781, 0.5534, 0.4644], ["Be", 0.22, 0.0475, 0.5146], ["O", 0.04, 0.659, 0.7827], ["Si", 0.3852, 0.6739, 0.3804], ["O", 0.406, 0.5385, 0.7552], ["O", 0.4443, 0.3062, 0.409], ["O", 0.2296, 0.3454, 0.9115], ["O", 0.8268, 0.2846, 0.5029], ["Si", 0.7319, 0.2014, 0.3734], ["O", 0.6967, 0.0387, 0.5335], ["Be", 0.7177, 0.1342, 0.2675], ["O", 0.7933, 0.1295, 0.4142], ["Be", 0.9403, 0.6252, 0.8301], ["Be", 0.0414, 0.7505, 0.3307], ["O", 0.3673, 0.4124, 0.3223], ["O", 0.5174, 0.5069, 0.8967], ["Be", 0.0572, 0.0536, 0.4806], ["Be", 0.3136, 0.9547, 0.6855], ["Si", 0.7821, 0.7902, 0.813], ["Be", 0.4532, 0.1142, 0.2678], ["O", 0.8025, 0.4955, 0.6058], ["O", 0.3443, 0.8442, 0.6535], ["Be", 0.242, 0.4359, 0.318], ["Be", 0.5571, 0.274, 0.4496], ["O", 0.2321, 0.3076, 0.8105], ["Be", 0.6343, 0.6901, 0.5341], ["O", 0.6861, 0.7682, 0.8635], ["O", 0.1478, 0.7751, 0.2866], ["O", 0.9594, 0.8294, 0.3452], ["O", 0.7857, 0.2333, 0.8865], ["O", 0.2395, 0.8887, 0.7422], ["O", 0.3069, 0.2745, 0.234], ["Si", 0.2524, 0.4851, 0.5896], ["O", 0.1827, 0.9569, 0.6556], ["O", 0.0572, 0.0615, 0.2671], ["Be", 0.1128, 0.937, 0.7209], ["Be", 0.1399, 0.633, 0.3103], ["Si", 0.5341, 0.5038, 0.6305], ["O", 0.2997, 0.7517, 0.8211], ["Be", 0.8162, 0.0075, 0.3901], ["Be", 0.8403, 0.884, 0.6057], ["Si", 0.2072, 0.7417, 0.7709], ["Be", 0.2807, 0.6277, 0.8556], ["O", 0.8495, 0.5413, 0.7081], ["O", 0.6038, 0.592, 0.6837], ["O", 0.7466, 0.3301, 0.7775], ["O", 0.2913, 0.0388, 0.2397], ["Be", 0.4113, 0.4437, 0.3821], ["O", 0.5325, 0.3542, 0.6383], ["Be", 0.0301, 0.8097, 0.6502], ["O", 0.3755, 0.467, 0.6181], ["Be", 0.7978, 0.0386, 0.68], ["O", 0.7416, 0.8467, 0.5475], ["Si", 0.9841, 0.1597, 0.2871], ["O", 0.902, 0.5166, 0.4441], ["O", 0.9146, 0.7871, 0.5998], ["Si", 0.5008, 0.86, 0.6515], ["Be", 0.5682, 0.4472, 0.8553], ["O", 0.571, 0.4536, 0.7902], ["O", 0.8436, 0.6573, 0.5162], ["Be", 0.204, 0.696, 0.6442], ["O", 0.0344, 0.6216, 0.356], ["Be", 0.5754, 0.5697, 0.7514], ["Be", 0.9303, 0.492, 0.3832], ["O", 0.1963, 0.5474, 0.6371], ["Si", 0.8216, 0.3855, 0.7221], ["Be", 0.9866, 0.9648, 0.3185], ["O", 0.9081, 0.9499, 0.8095], ["O", 0.1417, 0.4782, 0.8481], ["O", 0.4686, 0.8391, 0.3742], ["Be", 0.3016, 0.2683, 0.436], ["O", 0.9262, 0.5135, 0.8706], ["Be", 0.3925, 0.3177, 0.2873], ["O", 0.3465, 0.283, 0.7177], ["O", 0.932, 0.1896, 0.6494], ["O", 0.315, 0.0944, 0.5639], ["O", 0.0978, 0.0685, 0.7332], ["Be", 0.6296, 0.8928, 0.5582], ["Si", 0.1461, 0.3342, 0.8586], ["Be", 0.8409, 0.0118, 0.5266], ["Be", 0.4699, 0.1583, 0.5513], ["O", 0.7518, 0.6367, 0.4174], ["Be", 0.2059, 0.1097, 0.2378], ["H", 0.9992, 0.5204, 0.2391], ["H", 0.6369, 0.2236, 0.2081], ["H", 0.267, 0.3327, 0.2255], ["H", 0.0501, 0.4228, 0.2684], ["H", 0.6974, 0.1485, 0.88], ["H", 0.8666, 0.2162, 0.8746], ["H", 0.0077, 0.4973, 0.8644], ["H", 0.9576, 0.1037, 0.8461]]}, "definitions": "The barrier for holes is the channel's valence edge less the insulator's, and that for electrons is the insulator's conduction edge less the channel's. By our own rule, the glass's valence edge passes over one filled level for every 20 anions, which in oxides usually puts it 0.2 to 0.7 eV under the highest, and with nitrogen can put it further. Its conduction edge passes over up to as many empty levels that are spread over fewer than ten atoms.", "run_times": ["r²SCAN and HSE06 on the channel in our DFT code, 2 runs (3 to 12 atoms): 22 to 28 s each on 16 vCPUs (AMD EPYC, Intel Xeon).", "melt, quench and vibrations of the glass with PET-MAD, 6 runs (143 atoms): 2,353 to 3,556 s each on 4 vCPUs (AMD EPYC).", "r²SCAN relaxation of the glass in our DFT code, 6 runs (143 atoms): 131 to 321 s each on 16 vCPUs (AMD EPYC, Intel Xeon).", "levels of the glass in our DFT code, once with HSE06 and twice with dielectric-dependent PBE0, 6 runs (143 atoms): 154 to 404 s each on 16 vCPUs (AMD EPYC, Intel Xeon).", "melt and quench of the film with PET-MAD, 16 runs (166 atoms): 2,643 to 6,066 s each on 4 vCPUs (AMD EPYC).", "relaxation of the sheet on the film with PET-MAD and D3, 16 runs (202 atoms): 219 to 972 s each on 4 vCPUs (AMD EPYC, Intel Xeon).", "r²SCAN+rVV10 relaxation of the stack in our DFT code, 16 runs (202 atoms): 45 to 207 s each on 16 vCPUs (AMD EPYC, Intel Xeon)."]}